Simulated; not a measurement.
{"formula": "KN3", "space_group": "I4/mcm", "property": "the electronic and static permittivities, Born charges and optical vibrations at Γ", "method": {"name": "a repeat of the dielectric response, starting from the crystal as relaxed in r²SCAN", "program": "VASP 6.6.1", "run_in": "r²SCAN", "the_first_calculation_was_run_in": "r²SCAN", "as_run": ["VASP calculated the response to a field from finite fields, and the vibrations at Γ from displacements in r²SCAN, for the crystal as our DFT code relaxed it."], "by_quantity": ["birefringence: r²SCAN, of the electrons alone, at long wavelengths; in size", "refractive index: r²SCAN, of the electrons alone, at long wavelengths"], "the_first_calculation_in_general": "Perturbation theory gives the electronic permittivity and, except in most magnets, the Born charges. Where it can't take the ground state's functional, another stands in. Harmonic vibrations give the ions' part. Against measurements, r²SCAN's electronic permittivity was typically 5% off (HSE06's 2%), at worst 31% high or 66% low, and the top frequency 3%. Across 120 crystals, r²SCAN's static permittivity was typically 4% off below 20, and 21% above. Our DFT code gives the electrons' response and force constants. A repeat uses VASP. Our own scripts take slopes where runs give only forces or Berry phases, impose symmetry and sum rules, find the modes, and apply Gonze and Lee's formulas.", "caveats": ["VASP's response to a field is on a fixed k-mesh, and unlike our DFT code's has no test of its own error."]}, "notes": ["VASP calculated the response to a field from finite fields, and the vibrations at Γ from displacements in r²SCAN, for the crystal as our DFT code relaxed it.", "VASP's response to a field is on a fixed k-mesh, and unlike our DFT code's has no test of its own error. We set its finite fields up to 2.5 times as strong as those from which VASP warns of tunnelling."], "structure": {"cell": {"a": 6.101, "c": 7.015}, "sites": [["K", "4a", 0, 0, 0.25], ["N", "4d", 0, 0.5, 0], ["N", "8h", 0.1363, 0.6363, 0]], "relaxed_in": "r²SCAN", "starting_structure": "a measured one from the Crystallography Open Database"}, "values": {"electronic_permittivity": 2.48, "static_permittivity": 5.2, "refractive_index": 1.573, "birefringence": 0.221, "lowest_optical_vibration_at_Γ_in_cm⁻¹": 104, "highest_vibration_at_Γ_without_the_longitudinal_shift_in_cm⁻¹": 2146, "highest_vibration_at_Γ_with_the_longitudinal_shift_in_cm⁻¹": 2205}, "notes_on_the_results": {"notes": ["Electronic permittivity ε∞, with the ions held: 2.70 in the plane of a and b and 2.02 along c, with a mean of 2.48. Well below the gap and above the vibrations, the mean gives a refractive index of 1.573, and the birefringence is 0.221, with the lower index for a field along c.", "Born charges in e, as means over directions: K +1.19, N1 +1.20 (principal values −0.09, −0.04 and +3.74), N2 −1.20 (principal values −2.47, −0.61 and −0.52).", "Static permittivity, with the ions free and the cell held: 5.64 in the plane of a and b and 4.41 along c, with a mean of 5.23. Of the 2.75 that the ions add to the mean, 1.48 comes from the vibration at 138 cm⁻¹ (kinetic energy 63% N and 37% K), 0.79 from that at 142 cm⁻¹ (52% K and 48% N) and 0.37 from that at 169 cm⁻¹ (86% N and 14% K). The polar vibrations' mean frequency, weighted by what each adds and taken over inverse squares, is 146 cm⁻¹.", "Optical vibrations at Γ, without the longitudinal shift, in cm⁻¹: 104, 108 (×2), 138* (×2), 142*, 148, 157 (×2), 169* (×2), 170, 216, 666*, 672, 674* (×2), 1387, 1390, 2146* (×2). Those marked * are infrared-active. The lowest one's kinetic energy is 100% N, and the highest one's 100% N. With the field that a long polar wave brings, the highest frequency in any direction is 2205 cm⁻¹."]}, "run_times": {"this_calculation": ["VASP, r²SCAN finite-field permittivity and Born charges with their ground state (8 atoms, 4×4×4 k-mesh): 10 min on 16 vCPUs (Intel Xeon).", "VASP, r²SCAN forces in one displaced cell for Γ phonons, 7 runs (8 atoms, 4×4×4 k-mesh): 31 to 58 s each on 16 vCPUs, summing to 4.6 min.", "Together these used 4.0 vCPU-hours."]}}